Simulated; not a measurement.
{"material": "Cd on InAlAs₂(001)", "family": "semiconductors under one contact", "design": {"semiconductor": "InAlAs2", "face": "(001)", "contact": "Cd"}, "name": "Cd on InAlAs₂(001)", "semiconductor": "InAlAs2", "semiconductor_face": "(001)", "contact": "Cd", "contact_structure": "hcp", "contact_space_group": "P6_3/mmc", "spin": "none, so any magnetic order is left out", "terminating_element": null, "segregated_element": null, "method": "Periodic cells of alternating semiconductor and contact, each with two interfaces and its own orientation of the contact, which takes the strain. The learned potential PET-MAD chose each cell's endings and arrangement. Our DFT code then relaxed all but the semiconductor's middle in r²SCAN (PAW, 480 eV). A barrier joins r²SCAN's Fermi level to the bulk's HSE06 band edges through the electrostatic potential in that middle, with spin–orbit coupling in the valence edge. It and the interface energy are means of the cell's two interfaces. The interface energy is against the bulk semiconductor and the strained contact, whose strain energy is the learned potential's, at the chemical potentials given, which are in the middle of any range that is left free, and against the pure element for any added atoms. That with no reservoir has each cell at the potentials that favour it least, of those that the two crystals allow with the difference between the two mixed elements held as given. A relaxation has settled once its forces are under 0.12 eV/Å and the next step promises under 0.03 eV, or once they are under 0.35 eV/Å and two steps have gained under 0.03 eV.", "check_against_measurements": {"summary": "The calculated electron barriers were compared with 84 published values, for cleanly laid metals and a few silicides on 16 semiconductors, and their difference between two semiconductors under one contact was 0.42 eV off (root mean square), or 0.38 eV without two partly finished cases. Diamond, SiC, GaN and ZnO were then set aside, as their barriers had been 0.6 to 1.2 eV off in separate checks of changing the contact, and on the other eleven it was 0.30 eV off, against 0.58 eV for predicting none, with barriers that were 0.16 eV too low on average, and nearly 0.4 eV on ZnS, ZnTe and CdTe. The difference between two contacts on one III–V crystal was worse than predicting none, and so was that between two nitrides or other such compounds on Si or Ge. On Ge, counting a later comparison, six of the seven contacts that were calculated under 0.35 eV measure 0.49 to 0.60. The ordered alloys, InAs, GaSb, AlSb, AlP, BP, BAs, BeTe, CdSe, the polar faces of CdS, compound contacts on any of these but Si and Ge, hole barriers, interface energies and the effect of changing the face are unchecked.", "properties": {"electron barrier": {"bar": "missed, with an error in a change of 0.42 eV, against a bar of 0.40 and 1.50 for predicting no change, once two partly finished cases are counted", "least_change_taken_as_resolved": "0.45 eV"}}, "failed": {"a barrier's change between two contacts on one III–V crystal": "an error in a change of 0.22 eV, against a bar of 0.40 and 0.17 for predicting no change", "a barrier's change between two nitrides or other such compounds on Si or Ge": "an error in a change of 0.36 eV, against a bar of 0.40 and 0.26 for predicting no change"}}, "notes": ["arsenic's chemical potential is against its layers as r²SCAN relaxed them, which lie much further apart than in grey arsenic", "every interface is clean and at 0 K; the search lets the outer 3 to 4 Å of each crystal mix, which for a reactive metal can take up most or all of the contact, as that may be only 11 Å thick", "the search is short and can miss the lowest arrangement, and the barriers have no image lowering or band bending", "the k-mesh is shifted to leave out the zone's centre, so states at a band's very edge aren't sampled; a negative barrier means that the Fermi level lies in the band, and its size is rough", "VASP supplied the band edges' small steps from the k-mesh to the true extrema, and the spin–orbit shift", "the two mixed elements' chemical potentials differ as the energies of formation of InAs and AlAs do, or as nearly as the contact allows", "InAlAs₂ is an ordered crystal, which stands for the alloy with equal parts"], "caution": "Some of these results are doubtful; see the notes after them.", "electron_barrier_eV": 0.87, "hole_barrier_eV": 0.49, "hse06_band_gap_eV": 1.36, "interface_energy_J_per_m2": 0.56, "interface_energy_with_no_reservoir_J_per_m2": 0.63, "values_are": "means over the cells", "cells_without_a_result": 0, "barrier_standard_error_eV": 0.08, "barrier_standard_error_is": "from the difference between a cell's two interfaces", "chemical_potentials_against_the_elements_eV": {"In": -0.37, "Al": -0.85, "As": -0.37, "Cd": 0.0}, "cells": [{"contact_face": "(10-10)", "contact_strains_percent": [1.7, -0.9], "area_angstrom2": 69.1, "formula": "Al16As32Cd43In14", "electron_barrier_eV": 1.07, "hole_barrier_eV": 0.29, "interface_energy_J_per_m2": 0.57, "k_mesh": [4, 4, 1], "largest_force_eV_per_angstrom": 0.055, "relaxation_settled": true, "thickest_mixed_layer_angstrom": 0.4, "contact_atoms": 43, "contact_atoms_over_3.6_angstrom_from_the_semiconductors": 30, "structure_from_the_learned_potential": {"lattice_angstrom": [[8.311, 0.0, 0.0], [0.0, 8.311, 0.0], [-0.772, 1.479, 37.708]], "species": ["Cd", "Cd", "Cd", "Cd", "Cd", "Cd", "Cd", "Cd", "Cd", "In", "In", "As", "As", "As", "As", "Cd", "Cd", "Al", "Al", "Al", "Al", "As", "As", "As", "As", "In", "In", "In", "In", "As", "As", "As", "As", "Al", "Al", "Al", "Al", "As", "As", "As", "As", "In", "In", "In", "In", "As", "As", "As", "As", "Al", "Al", "Al", "Al", "As", "As", "As", "As", "In", "In", "In", "In", "As", "As", "As", "As", "Al", "Al", "Al", "Al", "As", "As", "As", "As", "Cd", "Cd", "Cd", "Cd", "Cd", "Cd", "Cd", "Cd", "Cd", "Cd", "Cd", "Cd", "Cd", "Cd", "Cd", "Cd", "Cd", "Cd", "Cd", "Cd", "Cd", "Cd", "Cd", "Cd", "Cd", "Cd", "Cd", "Cd", "Cd", "Cd", "Cd", "Cd"], "cartesian_positions_angstrom": [[0.602, 7.847, -14.518], [2.994, 5.902, -14.658], [4.244, 3.25, -14.409], [6.978, 1.884, -14.426], [6.196, 4.124, -12.45], [0.03, 6.506, -11.99], [5.848, 8.316, -12.091], [2.773, 7.919, -11.906], [2.594, 4.421, -12.221], [2.127, 2.163, -10.294], [6.213, 2.207, -10.298], [4.212, 6.269, -8.566], [-0.073, 6.205, -8.574], [4.168, 2.126, -8.612], [8.315, 2.102, -8.694], [6.194, 5.725, -10.132], [2.081, 5.882, -9.892], [0.008, 0.01, -7.306], [-0.015, 4.145, -7.238], [4.176, 8.352, -7.248], [4.162, 4.204, -7.23], [6.262, 0.015, -5.91], [6.226, 4.152, -5.881], [2.081, 0.003, -5.93], [2.076, 4.155, -5.892], [6.233, 6.233, -4.298], [6.233, 2.078, -4.298], [2.078, 6.233, -4.298], [2.078, 2.078, -4.298], [0.0, 6.233, -2.695], [0.0, 2.078, -2.695], [4.156, 6.233, -2.695], [4.156, 2.078, -2.695], [0.0, 0.0, -1.348], [0.0, 4.156, -1.348], [4.156, 8.311, -1.348], [4.156, 4.156, -1.348], [6.233, 0.0, 0.0], [6.233, 4.156, 0.0], [2.078, 0.0, 0.0], [2.078, 4.156, 0.0], [6.233, 6.233, 1.603], [6.233, 2.078, 1.603], [2.078, 6.233, 1.603], [2.078, 2.078, 1.603], [0.0, 6.233, 3.206], [0.0, 2.078, 3.206], [4.156, 6.233, 3.206], [4.156, 2.078, 3.206], [0.0, 0.0, 4.554], [0.0, 4.156, 4.554], [4.156, 8.311, 4.554], [4.156, 4.156, 4.554], [6.232, -0.006, 5.897], [6.233, 4.15, 5.899], [2.078, -0.01, 5.902], [2.078, 4.153, 5.894], [6.231, 6.229, 7.511], [2.072, 2.076, 7.508], [2.072, 6.221, 7.515], [6.23, 2.069, 7.512], [4.155, 6.223, 9.115], [-0.001, 2.068, 9.116], [8.305, 6.225, 9.119], [4.15, 2.07, 9.112], [4.16, 8.302, 10.469], [8.311, 4.145, 10.473], [4.146, 4.146, 10.476], [8.304, 8.302, 10.473], [2.077, 8.294, 11.807], [6.229, 4.135, 11.816], [2.069, 4.149, 11.827], [6.228, -0.009, 11.821], [6.24, 6.226, 13.35], [2.099, 2.061, 13.351], [2.089, 6.225, 13.364], [6.225, 2.052, 13.368], [6.803, 4.045, 15.457], [2.637, -0.127, 15.504], [4.28, 5.662, 15.538], [0.125, 1.51, 15.535], [4.047, 2.631, 15.515], [8.188, 6.799, 15.501], [5.661, 0.118, 15.639], [1.513, 4.26, 15.559], [6.169, 5.202, 18.124], [4.007, 7.201, 18.141], [8.233, 3.1, 18.153], [2.02, 1.085, 18.155], [7.315, 8.273, 18.131], [5.188, 1.983, 18.182], [0.98, 6.112, 18.146], [3.136, 4.085, 18.089], [5.64, 6.586, 20.703], [3.614, 8.723, 20.65], [7.737, 4.545, 20.756], [1.508, 2.535, 20.818], [6.676, 1.51, 20.699], [4.569, 3.537, 20.736], [8.684, 7.677, 20.712], [2.454, 5.572, 20.637], [5.3, 7.97, 23.272], [3.206, 1.864, 23.225], [7.713, 6.044, 23.339], [8.992, 3.45, 24.444]]}, "structure_relaxed_in_r2scan": {"lattice_angstrom": [[8.311, 0.0, 0.0], [0.0, 8.311, 0.0], [-0.714, 1.402, 37.782]], "species": ["Cd", "Cd", "Cd", "Cd", "Cd", "Cd", "Cd", "Cd", "Cd", "In", "In", "As", "As", "As", "As", "Cd", "Cd", "Al", "Al", "Al", "Al", "As", "As", "As", "As", "In", "In", "In", "In", "As", "As", "As", "As", "Al", "Al", "Al", "Al", "As", "As", "As", "As", "In", "In", "In", "In", "As", "As", "As", "As", "Al", "Al", "Al", "Al", "As", "As", "As", "As", "In", "In", "In", "In", "As", "As", "As", "As", "Al", "Al", "Al", "Al", "As", "As", "As", "As", "Cd", "Cd", "Cd", "Cd", "Cd", "Cd", "Cd", "Cd", "Cd", "Cd", "Cd", "Cd", "Cd", "Cd", "Cd", "Cd", "Cd", "Cd", "Cd", "Cd", "Cd", "Cd", "Cd", "Cd", "Cd", "Cd", "Cd", "Cd", "Cd", "Cd", "Cd", "Cd"], "cartesian_positions_angstrom": [[0.563, 7.834, -14.553], [2.853, 5.891, -14.741], [4.293, 3.353, -14.434], [6.926, 1.84, -14.492], [6.251, 4.043, -12.385], [0.015, 6.33, -12.026], [5.944, 8.308, -12.146], [2.587, 7.971, -11.974], [2.614, 4.423, -12.171], [2.125, 2.117, -10.318], [6.242, 2.114, -10.247], [4.216, 6.234, -8.571], [-0.083, 6.23, -8.561], [4.163, 2.103, -8.622], [8.35, 2.098, -8.664], [6.185, 5.883, -10.163], [2.074, 6.032, -9.908], [0.006, 0.016, -7.274], [0.006, 4.156, -7.245], [4.174, 8.323, -7.259], [4.164, 4.175, -7.232], [6.247, 0.015, -5.903], [6.243, 4.142, -5.89], [2.084, 0.004, -5.915], [2.081, 4.152, -5.894], [6.233, 6.233, -4.298], [6.233, 2.078, -4.298], [2.078, 6.233, -4.298], [2.078, 2.078, -4.298], [0.0, 6.233, -2.695], [0.0, 2.078, -2.695], [4.156, 6.233, -2.695], [4.156, 2.078, -2.695], [0.0, 0.0, -1.348], [0.0, 4.156, -1.348], [4.156, 8.311, -1.348], [4.156, 4.156, -1.348], [6.233, 0.0, 0.0], [6.233, 4.156, 0.0], [2.078, 0.0, 0.0], [2.078, 4.156, 0.0], [6.233, 6.233, 1.603], [6.233, 2.078, 1.603], [2.078, 6.233, 1.603], [2.078, 2.078, 1.603], [0.0, 6.233, 3.206], [0.0, 2.078, 3.206], [4.156, 6.233, 3.206], [4.156, 2.078, 3.206], [0.0, 0.0, 4.554], [0.0, 4.156, 4.554], [4.156, 8.311, 4.554], [4.156, 4.156, 4.554], [6.232, 0.001, 5.911], [6.234, 4.156, 5.909], [2.078, -0.001, 5.911], [2.076, 4.158, 5.907], [6.233, 6.232, 7.514], [2.075, 2.082, 7.509], [2.072, 6.232, 7.516], [6.229, 2.08, 7.515], [4.153, 6.229, 9.113], [-0.0, 2.083, 9.111], [8.307, 6.234, 9.12], [4.149, 2.091, 9.113], [4.147, 8.315, 10.452], [8.311, 4.154, 10.478], [4.149, 4.162, 10.489], [8.3, 8.32, 10.469], [2.075, 8.319, 11.804], [6.238, 4.163, 11.832], [2.07, 4.164, 11.844], [6.214, 0.013, 11.801], [6.305, 6.267, 13.343], [2.16, 2.07, 13.358], [2.11, 6.261, 13.353], [6.164, 2.07, 13.347], [6.867, 4.093, 15.374], [2.707, -0.08, 15.468], [4.319, 5.727, 15.558], [0.167, 1.572, 15.589], [4.093, 2.698, 15.53], [8.224, 6.87, 15.492], [5.721, 0.177, 15.564], [1.538, 4.307, 15.482], [6.148, 5.116, 18.166], [4.055, 7.207, 18.167], [8.213, 3.046, 18.221], [1.955, 0.954, 18.237], [7.267, 8.262, 18.157], [5.065, 1.895, 18.274], [0.906, 6.038, 18.169], [3.163, 4.12, 18.079], [5.639, 6.589, 20.686], [3.608, 8.719, 20.677], [7.71, 4.499, 20.731], [1.52, 2.521, 20.82], [6.698, 1.498, 20.737], [4.557, 3.511, 20.74], [8.661, 7.619, 20.695], [2.482, 5.578, 20.61], [5.155, 7.843, 23.3], [3.216, 1.839, 23.274], [7.586, 5.963, 23.232], [9.088, 3.474, 24.351]]}}, {"contact_face": "(0001)", "contact_strains_percent": [2.8, -5.4], "area_angstrom2": 103.6, "formula": "Al24As47Cd63In21", "electron_barrier_eV": 0.83, "hole_barrier_eV": 0.53, "interface_energy_J_per_m2": 0.63, "rough_electron_barriers_at_the_semiconductors_upper_and_lower_faces_from_the_field_in_its_middle_eV": [0.95, 0.7], "k_mesh": [4, 2, 1], "largest_force_eV_per_angstrom": 0.058, "relaxation_settled": true, "thickest_mixed_layer_angstrom": 0.2, "contact_atoms": 63, "contact_atoms_over_3.6_angstrom_from_the_semiconductors": 44, "structure_from_the_learned_potential": {"lattice_angstrom": [[4.156, 4.156, 0.0], [-12.467, 12.467, 0.0], [0.921, -3.049, 36.555]], "species": ["Cd", "Cd", "Cd", "Cd", "Cd", "Cd", "Cd", "Cd", "Cd", "Cd", "Cd", "Cd", "Cd", "Cd", "Cd", "Cd", "Cd", "Cd", "Cd", "Cd", "Cd", "Cd", "Cd", "Cd", "Cd", "Cd", "Cd", "Cd", "As", "As", "As", "As", "As", "Cd", "In", "In", "In", "Al", "Al", "Al", "Al", "Al", "Al", "As", "As", "As", "As", "As", "As", "In", "In", "In", "In", "In", "In", "As", "As", "As", "As", "As", "As", "Al", "Al", "Al", "Al", "Al", "Al", "As", "As", "As", "As", "As", "As", "In", "In", "In", "In", "In", "In", "As", "As", "As", "As", "As", "As", "Al", "Al", "Al", "Al", "Al", "Al", "As", "As", "As", "As", "As", "As", "In", "In", "In", "In", "In", "In", "As", "As", "As", "As", "As", "As", "Al", "Al", "Al", "Al", "Al", "Al", "As", "As", "As", "As", "As", "As", "Cd", "Cd", "Cd", "Cd", "Cd", "Cd", "Cd", "Cd", "Cd", "Cd", "Cd", "Cd", "Cd", "Cd", "Cd", "Cd", "Cd", "Cd", "Cd", "Cd", "Cd", "Cd", "Cd", "Cd", "Cd", "Cd", "Cd", "Cd", "Cd", "Cd", "Cd", "Cd", "Cd", "Cd"], "cartesian_positions_angstrom": [[-6.73, 14.006, -14.907], [-5.502, 8.046, -15.039], [-0.124, 6.178, -14.73], [-6.098, 10.985, -14.844], [-9.437, 14.976, -15.238], [2.536, 5.389, -14.848], [-8.769, 11.899, -15.017], [-2.813, 7.068, -14.998], [0.474, 3.231, -14.135], [-3.405, 10.106, -14.744], [-0.71, 9.11, -14.888], [-2.157, 4.071, -15.214], [-8.189, 8.941, -14.889], [-11.415, 12.877, -15.054], [-5.592, 12.669, -12.196], [-8.364, 13.641, -12.304], [0.891, 4.723, -11.481], [-1.765, 5.548, -12.233], [-4.912, 9.868, -11.274], [-4.383, 6.769, -12.317], [-2.352, 8.781, -12.232], [-7.658, 10.807, -11.295], [-8.949, 16.446, -12.223], [-10.69, 14.309, -10.563], [-1.09, 2.595, -11.5], [-2.831, 12.177, -12.21], [-6.187, 15.805, -12.351], [0.363, 7.721, -11.89], [-3.75, 6.433, -8.512], [-8.722, 14.463, -8.604], [-8.252, 10.403, -8.658], [-4.189, 10.436, -8.667], [-0.34, 1.953, -8.699], [-1.526, 7.35, -9.66], [1.0, 6.072, -8.811], [-1.833, 10.487, -9.827], [-10.595, 10.142, -9.807], [-4.16, 12.497, -7.288], [-8.403, 12.427, -7.232], [0.1, 8.43, -7.347], [-4.093, 8.451, -7.176], [-0.103, -0.08, -7.283], [0.034, 3.957, -7.314], [-6.26, 12.472, -5.931], [-10.484, 12.45, -5.913], [-1.971, 8.34, -5.911], [-6.228, 8.321, -5.913], [2.041, 4.131, -5.881], [-2.021, 4.157, -5.939], [-6.233, 10.389, -4.298], [-6.233, 14.545, -4.298], [-2.078, 6.233, -4.298], [-6.233, 6.233, -4.298], [2.078, 2.078, -4.298], [2.078, 6.233, -4.298], [-4.156, 10.389, -2.695], [-8.311, 10.389, -2.695], [0.0, 6.233, -2.695], [-4.156, 6.233, -2.695], [-8.311, 14.545, -2.695], [0.0, 2.078, -2.695], [-4.156, 12.467, -1.348], [-8.311, 12.467, -1.348], [0.0, 8.311, -1.348], [-4.156, 8.311, -1.348], [0.0, 0.0, -1.348], [0.0, 4.156, -1.348], [-6.233, 12.467, 0.0], [-10.389, 12.467, 0.0], [-2.078, 8.311, 0.0], [-6.233, 8.311, 0.0], [2.078, 4.156, 0.0], [-2.078, 4.156, 0.0], [-6.233, 10.389, 1.603], [-6.233, 14.545, 1.603], [-2.078, 6.233, 1.603], [-6.233, 6.233, 1.603], [2.078, 2.078, 1.603], [2.078, 6.233, 1.603], [-4.156, 10.389, 3.206], [-8.311, 10.389, 3.206], [0.0, 6.233, 3.206], [-4.156, 6.233, 3.206], [-8.311, 14.545, 3.206], [0.0, 2.078, 3.206], [-4.156, 12.467, 4.554], [-8.311, 12.467, 4.554], [0.0, 8.311, 4.554], [-4.156, 8.311, 4.554], [0.0, 0.0, 4.554], [0.0, 4.156, 4.554], [-6.234, 12.45, 5.895], [-10.389, 12.465, 5.897], [-2.077, 8.301, 5.897], [-6.232, 8.3, 5.902], [2.077, 4.159, 5.896], [-2.08, 4.155, 5.905], [-6.239, 14.533, 7.494], [-6.23, 10.377, 7.517], [-2.08, 10.372, 7.512], [2.076, 2.081, 7.503], [-2.079, 6.233, 7.522], [2.062, 6.232, 7.516], [-8.323, 10.362, 9.101], [-4.16, 6.224, 9.127], [-8.309, 14.546, 9.102], [-0.002, 2.086, 9.103], [-4.149, 10.365, 9.126], [-0.008, 6.226, 9.139], [-8.322, 12.451, 10.428], [-8.297, 8.291, 10.472], [-4.18, 8.289, 10.493], [-4.139, 4.157, 10.49], [-12.458, 12.478, 10.45], [-0.008, 4.139, 10.492], [-6.252, 12.375, 11.764], [-2.082, 8.298, 11.806], [2.096, 4.172, 11.802], [-10.382, 12.483, 11.798], [-2.075, 4.102, 11.878], [-6.249, 8.335, 11.878], [-6.227, 14.491, 13.172], [-1.882, 6.221, 13.303], [-2.305, 10.367, 13.305], [-6.374, 10.398, 13.436], [-2.046, 2.027, 13.42], [2.141, 2.093, 13.3], [-4.041, 11.653, 15.431], [-6.717, 12.602, 15.6], [-3.51, 8.68, 15.605], [-0.197, 4.94, 15.504], [0.348, 1.946, 15.69], [-0.727, 7.936, 15.497], [-7.328, 15.594, 15.703], [2.462, 4.007, 15.698], [-8.74, 10.504, 15.628], [-2.847, 5.821, 16.145], [-9.386, 13.479, 15.953], [-2.273, 2.908, 16.194], [-6.135, 9.541, 16.252], [-5.553, 6.615, 16.128], [-7.827, 13.686, 18.687], [-9.914, 11.584, 18.476], [4.039, 4.142, 18.613], [1.337, 4.991, 18.496], [1.949, 2.053, 18.912], [-0.696, 2.935, 18.778], [-3.416, 3.809, 18.86], [-1.925, 8.869, 18.633], [-1.312, 5.91, 18.805], [-3.996, 6.829, 18.878], [-6.687, 7.703, 18.804], [-5.164, 12.769, 18.346], [-4.573, 9.811, 18.826], [-7.26, 10.704, 18.834]]}, "structure_relaxed_in_r2scan": {"lattice_angstrom": [[4.156, 4.156, 0.0], [-12.467, 12.467, 0.0], [1.14, -2.876, 36.822]], "species": ["Cd", "Cd", "Cd", "Cd", "Cd", "Cd", "Cd", "Cd", "Cd", "Cd", "Cd", "Cd", "Cd", "Cd", "Cd", "Cd", "Cd", "Cd", "Cd", "Cd", "Cd", "Cd", "Cd", "Cd", "Cd", "Cd", "Cd", "Cd", "As", "As", "As", "As", "As", "Cd", "In", "In", "In", "Al", "Al", "Al", "Al", "Al", "Al", "As", "As", "As", "As", "As", "As", "In", "In", "In", "In", "In", "In", "As", "As", "As", "As", "As", "As", "Al", "Al", "Al", "Al", "Al", "Al", "As", "As", "As", "As", "As", "As", "In", "In", "In", "In", "In", "In", "As", "As", "As", "As", "As", "As", "Al", "Al", "Al", "Al", "Al", "Al", "As", "As", "As", "As", "As", "As", "In", "In", "In", "In", "In", "In", "As", "As", "As", "As", "As", "As", "Al", "Al", "Al", "Al", "Al", "Al", "As", "As", "As", "As", "As", "As", "Cd", "Cd", "Cd", "Cd", "Cd", "Cd", "Cd", "Cd", "Cd", "Cd", "Cd", "Cd", "Cd", "Cd", "Cd", "Cd", "Cd", "Cd", "Cd", "Cd", "Cd", "Cd", "Cd", "Cd", "Cd", "Cd", "Cd", "Cd", "Cd", "Cd", "Cd", "Cd", "Cd", "Cd"], "cartesian_positions_angstrom": [[-6.708, 13.902, -14.969], [-5.451, 7.964, -15.246], [-0.011, 6.229, -14.708], [-6.058, 10.88, -15.367], [-9.449, 14.911, -15.323], [2.621, 5.438, -15.285], [-8.724, 11.772, -14.785], [-2.7, 7.071, -15.333], [0.448, 3.254, -14.124], [-3.397, 10.042, -14.752], [-0.622, 9.105, -14.958], [-2.033, 4.135, -15.524], [-8.147, 8.839, -14.885], [-11.357, 12.763, -15.383], [-5.652, 12.651, -12.261], [-8.365, 13.669, -12.284], [0.802, 4.749, -11.386], [-1.784, 5.549, -12.352], [-4.946, 9.896, -11.284], [-4.404, 6.734, -12.35], [-2.378, 8.721, -12.27], [-7.714, 10.747, -11.326], [-9.235, 16.438, -12.582], [-10.665, 14.381, -10.418], [-1.079, 2.513, -11.432], [-2.861, 12.112, -12.148], [-6.445, 16.055, -12.212], [0.346, 7.748, -11.795], [-3.808, 6.43, -8.52], [-8.662, 14.499, -8.572], [-8.217, 10.436, -8.636], [-4.267, 10.436, -8.649], [-0.384, 1.962, -8.65], [-1.578, 7.291, -9.645], [0.977, 6.084, -8.762], [-1.904, 10.304, -9.804], [-10.545, 10.05, -9.797], [-4.161, 12.507, -7.297], [-8.406, 12.447, -7.216], [0.118, 8.435, -7.322], [-4.117, 8.445, -7.182], [-0.1, -0.063, -7.247], [0.04, 3.971, -7.301], [-6.256, 12.477, -5.927], [-10.48, 12.459, -5.898], [-1.98, 8.335, -5.916], [-6.242, 8.318, -5.907], [2.038, 4.127, -5.855], [-2.01, 4.17, -5.911], [-6.233, 10.389, -4.298], [-6.233, 14.545, -4.298], [-2.078, 6.233, -4.298], [-6.233, 6.233, -4.298], [2.078, 2.078, -4.298], [2.078, 6.233, -4.298], [-4.156, 10.389, -2.695], [-8.311, 10.389, -2.695], [0.0, 6.233, -2.695], [-4.156, 6.233, -2.695], [-8.311, 14.545, -2.695], [0.0, 2.078, -2.695], [-4.156, 12.467, -1.348], [-8.311, 12.467, -1.348], [0.0, 8.311, -1.348], [-4.156, 8.311, -1.348], [0.0, 0.0, -1.348], [0.0, 4.156, -1.348], [-6.233, 12.467, 0.0], [-10.389, 12.467, 0.0], [-2.078, 8.311, 0.0], [-6.233, 8.311, 0.0], [2.078, 4.156, 0.0], [-2.078, 4.156, 0.0], [-6.233, 10.389, 1.603], [-6.233, 14.545, 1.603], [-2.078, 6.233, 1.603], [-6.233, 6.233, 1.603], [2.078, 2.078, 1.603], [2.078, 6.233, 1.603], [-4.156, 10.389, 3.206], [-8.311, 10.389, 3.206], [0.0, 6.233, 3.206], [-4.156, 6.233, 3.206], [-8.311, 14.545, 3.206], [0.0, 2.078, 3.206], [-4.156, 12.467, 4.554], [-8.311, 12.467, 4.554], [0.0, 8.311, 4.554], [-4.156, 8.311, 4.554], [0.0, 0.0, 4.554], [0.0, 4.156, 4.554], [-6.233, 12.446, 5.898], [-10.387, 12.458, 5.893], [-2.079, 8.308, 5.899], [-6.233, 8.304, 5.907], [2.078, 4.151, 5.895], [-2.081, 4.158, 5.9], [-6.226, 14.528, 7.489], [-6.226, 10.377, 7.522], [-2.088, 10.376, 7.513], [2.085, 2.068, 7.496], [-2.08, 6.236, 7.508], [2.07, 6.229, 7.498], [-8.318, 10.352, 9.104], [-4.162, 6.23, 9.112], [-8.297, 14.52, 9.087], [0.001, 2.062, 9.078], [-4.151, 10.37, 9.138], [-0.005, 6.221, 9.107], [-8.316, 12.438, 10.433], [-8.302, 8.296, 10.495], [-4.188, 8.285, 10.491], [-4.14, 4.15, 10.448], [-12.471, 12.448, 10.423], [-0.005, 4.127, 10.442], [-6.252, 12.372, 11.799], [-2.072, 8.307, 11.786], [2.083, 4.146, 11.767], [-10.392, 12.47, 11.76], [-2.07, 4.049, 11.801], [-6.249, 8.342, 11.892], [-6.206, 14.52, 13.185], [-1.834, 6.169, 13.182], [-2.264, 10.366, 13.319], [-6.23, 10.389, 13.49], [-1.843, 2.001, 13.377], [2.08, 2.063, 13.279], [-4.066, 11.712, 15.372], [-6.774, 12.665, 15.48], [-3.572, 8.708, 15.55], [-0.25, 4.978, 15.406], [0.276, 1.986, 15.612], [-0.762, 8.023, 15.172], [-7.356, 15.625, 15.692], [2.424, 4.036, 15.596], [-8.772, 10.561, 15.703], [-2.887, 5.864, 16.076], [-9.437, 13.526, 16.123], [-2.366, 2.973, 16.159], [-6.16, 9.579, 16.384], [-5.616, 6.618, 16.169], [-7.789, 13.728, 18.772], [-9.873, 11.602, 18.524], [4.062, 4.2, 18.482], [1.355, 5.008, 18.348], [1.972, 2.103, 19.082], [-0.667, 2.957, 18.676], [-3.394, 3.776, 18.982], [-1.914, 8.879, 18.765], [-1.288, 5.912, 18.797], [-3.974, 6.823, 18.747], [-6.685, 7.744, 18.863], [-5.152, 12.788, 18.256], [-4.533, 9.874, 19.003], [-7.225, 10.744, 19.025]]}}, {"contact_face": "(0001)", "contact_strains_percent": [-0.9, -4.6], "area_angstrom2": 86.3, "formula": "Al20As39Cd65In17", "electron_barrier_eV": 0.84, "hole_barrier_eV": 0.52, "interface_energy_J_per_m2": 0.65, "rough_electron_barriers_at_the_semiconductors_upper_and_lower_faces_from_the_field_in_its_middle_eV": [0.98, 0.69], "k_mesh": [6, 2, 1], "largest_force_eV_per_angstrom": 0.04, "relaxation_settled": true, "thickest_mixed_layer_angstrom": 3.7, "contact_atoms": 65, "contact_atoms_over_3.6_angstrom_from_the_semiconductors": 43, "structure_from_the_learned_potential": {"lattice_angstrom": [[4.156, 4.156, 0.0], [-12.467, 8.311, 0.0], [1.585, 1.276, 39.733]], "species": ["Cd", "Cd", "Cd", "Cd", "Cd", "Cd", "Cd", "Cd", "Cd", "Cd", "Cd", "Cd", "Cd", "Cd", "Cd", "Cd", "In", "Cd", "Cd", "Cd", "Cd", "Cd", "Cd", "As", "As", "As", "As", "Cd", "Cd", "In", "Al", "Al", "Al", "Al", "Al", "As", "As", "As", "As", "As", "In", "In", "In", "In", "In", "As", "As", "As", "As", "As", "Al", "Al", "Al", "Al", "Al", "As", "As", "As", "As", "As", "In", "In", "In", "In", "In", "As", "As", "As", "As", "As", "Al", "Al", "Al", "Al", "Al", "As", "As", "As", "As", "As", "In", "In", "In", "In", "In", "As", "As", "As", "As", "As", "Al", "Al", "Al", "Al", "Al", "As", "As", "As", "As", "As", "Cd", "Cd", "Cd", "Cd", "Cd", "Cd", "Cd", "Cd", "Cd", "Cd", "Cd", "Cd", "Cd", "Cd", "Cd", "Cd", "Cd", "Cd", "Cd", "Cd", "Cd", "Cd", "Cd", "Cd", "Cd", "Cd", "Cd", "Cd", "Cd", "Cd", "Cd", "Cd", "Cd", "Cd", "Cd", "Cd", "Cd", "Cd", "Cd", "Cd", "Cd"], "cartesian_positions_angstrom": [[-1.875, 4.454, -15.143], [-8.239, 8.656, -15.313], [-6.168, 10.674, -15.326], [-10.942, 9.276, -14.62], [-4.744, 5.092, -14.945], [-1.246, 1.633, -14.833], [-2.67, 7.204, -14.93], [-5.476, 7.897, -15.164], [0.066, 6.493, -14.152], [-8.767, 11.303, -13.981], [-7.584, 5.865, -14.247], [0.802, 3.69, -14.357], [-6.751, 8.66, -12.288], [-3.16, 3.995, -11.917], [-6.073, 4.282, -12.149], [-4.401, 6.881, -12.349], [-9.456, 7.4, -12.417], [-12.028, 8.71, -11.426], [-9.564, 10.331, -11.356], [1.804, 5.208, -11.93], [-6.157, 6.449, -10.106], [-0.36, 3.421, -11.425], [-6.364, 10.407, -9.966], [0.18, 6.37, -8.656], [-8.604, 10.248, -8.589], [-3.988, 6.285, -8.623], [-8.296, 6.207, -8.657], [-1.448, 1.559, -9.113], [1.186, 2.367, -8.887], [-1.906, 6.134, -10.345], [-8.332, 8.202, -7.232], [-4.129, 4.25, -7.259], [-4.1, 8.322, -7.26], [-0.051, -0.103, -7.308], [0.006, 4.309, -7.296], [-10.443, 8.306, -5.932], [-6.197, 4.168, -5.898], [-6.219, 8.313, -5.925], [2.062, 4.162, -5.896], [-2.044, 4.144, -5.931], [-6.233, 10.389, -4.298], [-2.078, 6.233, -4.298], [-6.233, 6.233, -4.298], [-10.389, 10.389, -4.298], [-2.078, 2.078, -4.298], [-8.311, 6.233, -2.695], [0.0, 6.233, -2.695], [-4.156, 6.233, -2.695], [-8.311, 10.389, -2.695], [0.0, 2.078, -2.695], [-8.311, 8.311, -1.348], [-4.156, 4.156, -1.348], [-4.156, 8.311, -1.348], [0.0, 0.0, -1.348], [0.0, 4.156, -1.348], [-10.389, 8.311, 0.0], [-6.233, 4.156, 0.0], [-6.233, 8.311, 0.0], [2.078, 4.156, 0.0], [-2.078, 4.156, 0.0], [-6.233, 10.389, 1.603], [-2.078, 6.233, 1.603], [-6.233, 6.233, 1.603], [-10.389, 10.389, 1.603], [-2.078, 2.078, 1.603], [-8.311, 6.233, 3.206], [0.0, 6.233, 3.206], [-4.156, 6.233, 3.206], [-8.311, 10.389, 3.206], [0.0, 2.078, 3.206], [-8.311, 8.311, 4.554], [-4.156, 4.156, 4.554], [-4.156, 8.311, 4.554], [0.0, 0.0, 4.554], [0.0, 4.156, 4.554], [-10.388, 8.304, 5.901], [-6.233, 4.146, 5.901], [-6.233, 8.303, 5.9], [2.077, 4.151, 5.894], [-2.08, 4.156, 5.902], [-6.229, 6.224, 7.512], [-6.239, 10.379, 7.512], [-2.106, 2.071, 7.504], [-10.381, 10.388, 7.504], [-2.074, 6.231, 7.523], [-0.011, 2.076, 9.077], [-8.31, 6.214, 9.111], [-4.155, 6.222, 9.124], [-8.311, 10.382, 9.123], [-0.004, 6.225, 9.143], [0.001, 0.025, 10.443], [-4.15, 8.298, 10.476], [-0.025, 4.115, 10.466], [-8.322, 8.284, 10.462], [-4.142, 4.16, 10.498], [2.071, 4.134, 11.764], [-2.077, 8.274, 11.834], [-6.241, 8.304, 11.806], [-10.403, 8.33, 11.818], [-2.068, 4.121, 11.876], [-10.11, 10.406, 13.3], [-2.331, 2.0, 13.316], [-6.449, 10.415, 13.282], [-1.866, 6.193, 13.366], [-6.212, 6.216, 13.314], [-8.322, 9.308, 15.436], [-4.047, 3.169, 15.435], [3.581, 3.892, 15.397], [0.743, 4.496, 15.738], [-5.497, 8.615, 15.456], [-2.704, 7.984, 15.664], [-4.769, 5.883, 15.96], [-7.623, 6.577, 15.985], [-1.984, 5.218, 16.299], [-1.298, 2.433, 16.159], [-10.369, 7.263, 16.116], [1.468, 1.77, 16.262], [-9.317, 6.099, 18.827], [-6.534, 5.396, 18.67], [-7.227, 8.21, 18.696], [-4.452, 7.492, 18.715], [-1.714, 6.785, 19.115], [-3.151, 1.898, 18.49], [-0.377, 1.214, 19.085], [-3.786, 4.7, 18.802], [-1.065, 3.969, 19.27], [1.727, 3.32, 19.089], [-8.011, 10.954, 18.492], [-10.025, 8.876, 18.937], [-10.428, 7.272, 21.547], [-7.597, 6.561, 21.61], [-8.329, 9.352, 21.735], [-5.532, 8.631, 21.69], [-2.724, 7.952, 21.944], [-4.061, 3.112, 21.538], [-1.463, 2.374, 22.523], [-4.833, 5.882, 22.004], [-2.061, 5.163, 22.102], [0.704, 4.466, 21.798], [3.463, 3.785, 22.103], [1.374, 1.683, 22.203]]}, "structure_relaxed_in_r2scan": {"lattice_angstrom": [[4.156, 4.156, 0.0], [-12.467, 8.311, 0.0], [1.577, 1.061, 40.274]], "species": ["Cd", "Cd", "Cd", "Cd", "Cd", "Cd", "Cd", "Cd", "Cd", "Cd", "Cd", "Cd", "Cd", "Cd", "Cd", "Cd", "In", "Cd", "Cd", "Cd", "Cd", "Cd", "Cd", "As", "As", "As", "As", "Cd", "Cd", "In", "Al", "Al", "Al", "Al", "Al", "As", "As", "As", "As", "As", "In", "In", "In", "In", "In", "As", "As", "As", "As", "As", "Al", "Al", "Al", "Al", "Al", "As", "As", "As", "As", "As", "In", "In", "In", "In", "In", "As", "As", "As", "As", "As", "Al", "Al", "Al", "Al", "Al", "As", "As", "As", "As", "As", "In", "In", "In", "In", "In", "As", "As", "As", "As", "As", "Al", "Al", "Al", "Al", "Al", "As", "As", "As", "As", "As", "Cd", "Cd", "Cd", "Cd", "Cd", "Cd", "Cd", "Cd", "Cd", "Cd", "Cd", "Cd", "Cd", "Cd", "Cd", "Cd", "Cd", "Cd", "Cd", "Cd", "Cd", "Cd", "Cd", "Cd", "Cd", "Cd", "Cd", "Cd", "Cd", "Cd", "Cd", "Cd", "Cd", "Cd", "Cd", "Cd", "Cd", "Cd", "Cd", "Cd", "Cd"], "cartesian_positions_angstrom": [[-1.874, 4.541, -15.413], [-8.216, 8.749, -15.265], [-6.216, 10.78, -15.448], [-10.959, 9.362, -14.657], [-4.79, 5.147, -15.507], [-1.246, 1.65, -15.163], [-2.705, 7.24, -14.814], [-5.442, 8.011, -15.342], [0.146, 6.677, -14.299], [-8.842, 11.405, -13.935], [-7.516, 5.924, -14.403], [0.678, 3.768, -14.347], [-6.747, 8.333, -12.285], [-2.999, 3.865, -11.832], [-5.864, 4.262, -12.236], [-4.195, 6.816, -12.139], [-9.53, 7.248, -12.447], [-11.977, 8.618, -11.317], [-9.621, 10.344, -11.273], [1.908, 5.205, -12.139], [-6.201, 6.336, -10.061], [-0.188, 3.451, -11.268], [-6.439, 10.124, -10.04], [0.201, 6.399, -8.591], [-8.65, 10.206, -8.561], [-4.009, 6.29, -8.592], [-8.386, 6.17, -8.654], [-1.512, 1.46, -9.225], [1.106, 2.264, -8.76], [-1.862, 6.001, -10.213], [-8.374, 8.167, -7.229], [-4.119, 4.267, -7.216], [-4.128, 8.322, -7.242], [-0.064, -0.139, -7.336], [0.035, 4.322, -7.285], [-10.469, 8.293, -5.92], [-6.208, 4.169, -5.892], [-6.25, 8.305, -5.923], [2.08, 4.167, -5.881], [-2.026, 4.152, -5.914], [-6.233, 10.389, -4.298], [-2.078, 6.233, -4.298], [-6.233, 6.233, -4.298], [-10.389, 10.389, -4.298], [-2.078, 2.078, -4.298], [-8.311, 6.233, -2.695], [0.0, 6.233, -2.695], [-4.156, 6.233, -2.695], [-8.311, 10.389, -2.695], [0.0, 2.078, -2.695], [-8.311, 8.311, -1.348], [-4.156, 4.156, -1.348], [-4.156, 8.311, -1.348], [0.0, 0.0, -1.348], [0.0, 4.156, -1.348], [-10.389, 8.311, 0.0], [-6.233, 4.156, 0.0], [-6.233, 8.311, 0.0], [2.078, 4.156, 0.0], [-2.078, 4.156, 0.0], [-6.233, 10.389, 1.603], [-2.078, 6.233, 1.603], [-6.233, 6.233, 1.603], [-10.389, 10.389, 1.603], [-2.078, 2.078, 1.603], [-8.311, 6.233, 3.206], [0.0, 6.233, 3.206], [-4.156, 6.233, 3.206], [-8.311, 10.389, 3.206], [0.0, 2.078, 3.206], [-8.311, 8.311, 4.554], [-4.156, 4.156, 4.554], [-4.156, 8.311, 4.554], [0.0, 0.0, 4.554], [0.0, 4.156, 4.554], [-10.384, 8.3, 5.895], [-6.231, 4.149, 5.897], [-6.23, 8.314, 5.895], [2.078, 4.154, 5.884], [-2.081, 4.171, 5.897], [-6.212, 6.232, 7.486], [-6.228, 10.383, 7.51], [-2.112, 2.08, 7.475], [-10.355, 10.386, 7.481], [-2.064, 6.24, 7.522], [-0.004, 2.081, 9.009], [-8.28, 6.218, 9.086], [-4.154, 6.24, 9.109], [-8.3, 10.385, 9.111], [0.008, 6.238, 9.128], [0.001, 0.058, 10.395], [-4.13, 8.316, 10.458], [-0.006, 4.096, 10.411], [-8.304, 8.276, 10.441], [-4.117, 4.183, 10.479], [2.079, 4.139, 11.708], [-2.059, 8.237, 11.823], [-6.212, 8.391, 11.801], [-10.399, 8.341, 11.747], [-2.032, 4.105, 11.819], [-9.976, 10.402, 13.218], [-2.488, 1.996, 13.248], [-6.837, 10.516, 13.235], [-1.524, 6.131, 13.306], [-6.194, 6.226, 13.201], [-8.335, 9.294, 15.461], [-4.012, 3.177, 15.46], [3.623, 3.873, 15.276], [0.772, 4.507, 15.689], [-5.484, 8.593, 14.986], [-2.688, 7.966, 15.353], [-4.741, 5.914, 16.002], [-7.612, 6.551, 15.878], [-1.941, 5.256, 16.439], [-1.248, 2.432, 15.996], [-10.334, 7.177, 16.192], [1.5, 1.756, 16.298], [-9.419, 6.14, 19.139], [-6.645, 5.387, 18.382], [-7.325, 8.226, 18.498], [-4.563, 7.533, 19.081], [-1.769, 6.852, 19.203], [-3.224, 1.948, 18.37], [-0.414, 1.305, 18.786], [-3.854, 4.765, 18.842], [-1.151, 3.993, 19.462], [1.669, 3.397, 19.259], [-8.11, 10.969, 18.381], [-10.066, 8.94, 19.314], [-10.393, 7.293, 21.869], [-7.577, 6.611, 21.71], [-8.28, 9.401, 22.494], [-5.517, 8.669, 21.885], [-2.657, 8.018, 22.373], [-4.043, 3.105, 21.565], [-1.493, 2.301, 22.794], [-4.772, 5.893, 21.828], [-2.029, 5.164, 22.217], [0.697, 4.442, 21.912], [3.472, 3.81, 21.72], [1.374, 1.69, 22.497]]}}, {"contact_face": "(0001)", "contact_strains_percent": [-2.9, -6.6], "area_angstrom2": 103.6, "formula": "Al24As47Cd90In20", "electron_barrier_eV": 0.76, "hole_barrier_eV": 0.6, "interface_energy_J_per_m2": 0.38, "rough_electron_barriers_at_the_semiconductors_upper_and_lower_faces_from_the_field_in_its_middle_eV": [1.04, 0.49], "k_mesh": [4, 2, 1], "largest_force_eV_per_angstrom": 0.042, "relaxation_settled": true, "thickest_mixed_layer_angstrom": 1.7, "contact_atoms": 90, "contact_atoms_over_3.6_angstrom_from_the_semiconductors": 72, "structure_from_the_learned_potential": {"lattice_angstrom": [[-8.311, 0.0, 0.0], [-4.156, -12.467, 0.0], [2.891, -5.186, 42.478]], "species": ["Cd", "Cd", "Cd", "Cd", "Cd", "Cd", "Cd", "Cd", "Cd", "Cd", "Cd", "Cd", "Cd", "Cd", "Cd", "Cd", "Cd", "Cd", "Cd", "Cd", "Cd", "Cd", "Cd", "Cd", "Cd", "Cd", "Cd", "In", "Cd", "As", "As", "As", "As", "As", "Cd", "Cd", "In", "Al", "Al", "Al", "Al", "Al", "Al", "As", "As", "As", "As", "As", "As", "In", "In", "In", "In", "In", "In", "As", "As", "As", "As", "As", "As", "Al", "Al", "Al", "Al", "Al", "Al", "As", "As", "As", "As", "As", "As", "In", "In", "In", "In", "In", "In", "As", "As", "As", "As", "As", "As", "Al", "Al", "Al", "Al", "Al", "Al", "As", "As", "As", "As", "As", "As", "In", "In", "In", "In", "In", "In", "As", "As", "As", "As", "As", "As", "Al", "Al", "Al", "Al", "Al", "Al", "As", "As", "As", "As", "As", "As", "Cd", "Cd", "Cd", "Cd", "Cd", "Cd", "Cd", "Cd", "Cd", "Cd", "Cd", "Cd", "Cd", "Cd", "Cd", "Cd", "Cd", "Cd", "Cd", "Cd", "Cd", "Cd", "Cd", "Cd", "Cd", "Cd", "Cd", "Cd", "Cd", "Cd", "Cd", "Cd", "Cd", "Cd", "Cd", "Cd", "Cd", "Cd", "Cd", "Cd", "Cd", "Cd", "Cd", "Cd", "Cd", "Cd", "Cd", "Cd", "Cd", "Cd", "Cd", "Cd", "Cd", "Cd", "Cd", "Cd", "Cd", "Cd", "Cd", "Cd"], "cartesian_positions_angstrom": [[-6.71, -5.822, -15.783], [-9.58, -4.377, -14.931], [-6.573, -8.941, -15.186], [-9.608, -9.089, -14.868], [-3.254, -6.837, -15.234], [-7.088, -2.727, -15.932], [-4.487, -4.132, -14.944], [-8.202, -11.587, -14.234], [-10.825, -12.108, -15.307], [-5.391, -11.749, -15.142], [-2.78, -1.825, -14.713], [-4.008, -9.501, -13.872], [-5.636, -6.866, -13.255], [-8.412, -1.891, -13.416], [-8.552, -6.736, -13.365], [-6.928, -4.317, -12.304], [-1.41, -4.179, -11.886], [-5.383, -1.672, -13.299], [-7.283, -9.29, -12.103], [-10.124, -9.304, -11.753], [-6.048, -12.304, -12.214], [-11.356, -12.01, -12.068], [-4.744, -9.796, -11.015], [-4.218, -3.927, -11.565], [-6.129, -6.772, -10.384], [-11.321, -6.577, -12.365], [-6.259, -1.928, -10.348], [-2.191, -1.896, -10.23], [-8.603, -11.946, -10.921], [-4.086, -10.368, -8.501], [-4.18, -6.344, -8.616], [-8.101, -6.112, -8.717], [-4.248, -2.222, -8.611], [-8.319, -2.021, -8.734], [-9.64, -10.085, -8.877], [-6.869, -10.357, -8.715], [-1.94, -7.118, -9.768], [-8.255, -8.123, -7.292], [-8.291, -4.066, -7.325], [-4.146, -8.299, -7.159], [-4.136, -4.264, -7.252], [-4.218, -0.099, -7.37], [-0.03, -0.049, -7.266], [-10.33, -8.305, -5.899], [-2.044, -4.166, -5.932], [-6.236, -8.316, -5.871], [-6.231, -4.158, -5.926], [-10.405, -12.459, -5.937], [-6.295, -12.463, -5.949], [-10.389, -10.389, -4.298], [-2.078, -6.233, -4.298], [-6.233, -10.389, -4.298], [-6.233, -6.233, -4.298], [-6.233, -2.078, -4.298], [-2.078, -2.078, -4.298], [-8.311, -10.389, -2.695], [-8.311, -6.233, -2.695], [-4.156, -10.389, -2.695], [-4.156, -6.233, -2.695], [-4.156, -2.078, -2.695], [-8.311, -2.078, -2.695], [-8.311, -8.311, -1.348], [-8.311, -4.156, -1.348], [-4.156, -8.311, -1.348], [-4.156, -4.156, -1.348], [-4.156, 0.0, -1.348], [0.0, 0.0, -1.348], [-10.389, -8.311, 0.0], [-2.078, -4.156, 0.0], [-6.233, -8.311, 0.0], [-6.233, -4.156, 0.0], [-10.389, -12.467, 0.0], [-6.233, -12.467, 0.0], [-10.389, -10.389, 1.603], [-2.078, -6.233, 1.603], [-6.233, -10.389, 1.603], [-6.233, -6.233, 1.603], [-6.233, -2.078, 1.603], [-2.078, -2.078, 1.603], [-8.311, -10.389, 3.206], [-8.311, -6.233, 3.206], [-4.156, -10.389, 3.206], [-4.156, -6.233, 3.206], [-4.156, -2.078, 3.206], [-8.311, -2.078, 3.206], [-8.311, -8.311, 4.554], [-8.311, -4.156, 4.554], [-4.156, -8.311, 4.554], [-4.156, -4.156, 4.554], [-4.156, 0.0, 4.554], [0.0, 0.0, 4.554], [-10.389, -8.32, 5.901], [-2.078, -4.163, 5.897], [-6.234, -8.315, 5.9], [-6.233, -4.159, 5.898], [-10.39, -12.469, 5.9], [-6.233, -12.474, 5.899], [-6.238, -10.396, 7.51], [-6.235, -6.236, 7.512], [-10.393, -6.24, 7.511], [-2.081, -2.087, 7.511], [-6.234, -2.082, 7.512], [-10.391, -10.395, 7.52], [-4.157, -6.24, 9.115], [-4.156, -2.085, 9.117], [-8.308, -10.396, 9.122], [-8.313, -6.237, 9.114], [-4.162, -10.401, 9.118], [-8.312, -2.092, 9.113], [-4.151, -4.161, 10.472], [-4.144, -0.01, 10.478], [-8.306, -8.314, 10.47], [-4.159, -8.32, 10.47], [-0.001, -0.018, 10.47], [-8.307, -4.165, 10.478], [-10.39, -12.497, 11.809], [-6.229, -4.167, 11.822], [-10.388, -8.317, 11.803], [-6.235, -8.306, 11.823], [-2.076, -4.152, 11.822], [-2.069, -0.025, 11.834], [-6.222, -2.104, 13.373], [-10.429, -10.393, 13.319], [-6.22, -10.391, 13.344], [-6.202, -6.235, 13.375], [-2.172, -6.241, 13.338], [-2.117, -2.088, 13.395], [-11.004, -12.391, 15.387], [-8.278, -2.641, 15.572], [-8.241, -10.985, 15.439], [-4.265, -1.511, 15.563], [-4.226, -9.813, 15.507], [-5.737, -4.252, 15.578], [-9.771, -8.407, 15.533], [-4.061, -6.827, 15.496], [-6.784, -8.243, 15.541], [-2.666, -4.059, 15.518], [-8.44, -5.701, 15.532], [-1.528, -0.073, 15.553], [-6.311, -9.379, 18.312], [-6.041, -0.846, 18.049], [-2.97, -0.032, 18.152], [-7.419, -4.192, 18.128], [-9.191, -10.345, 18.193], [-8.328, -7.258, 18.427], [-4.141, -3.131, 18.06], [-3.137, -8.467, 18.075], [-0.677, -1.839, 18.501], [-5.316, -6.227, 18.085], [-4.156, -11.356, 18.099], [-2.304, -5.515, 18.024], [-6.939, -4.733, 22.25], [-1.036, -4.531, 20.452], [-8.724, -7.02, 22.138], [-4.343, -4.628, 20.626], [-3.06, -7.105, 20.723], [-9.874, -9.483, 20.944], [-6.205, -7.168, 20.691], [-4.628, -9.753, 20.74], [-3.221, -12.279, 20.733], [-7.241, -9.574, 22.21], [-5.964, -12.2, 22.18], [-0.426, -2.312, 22.238], [-8.499, -11.988, 20.783], [-2.827, -2.008, 20.57], [-6.096, -2.377, 20.554], [-7.084, -3.032, 24.733], [-2.032, -3.328, 25.096], [-8.659, -5.585, 25.038], [-4.4, -3.111, 23.215], [-2.8, -5.522, 23.262], [-1.999, -8.126, 24.601], [-5.44, -5.584, 24.862], [-4.722, -7.979, 23.338], [-3.307, -10.59, 23.399], [-7.295, -8.055, 24.951], [-6.003, -10.607, 24.836], [-0.458, -0.663, 24.741], [-8.991, -10.722, 24.628], [-3.525, -0.868, 24.852], [-5.984, -0.662, 23.26]]}, "structure_relaxed_in_r2scan": {"lattice_angstrom": [[-8.311, 0.0, 0.0], [-4.156, -12.467, 0.0], [2.84, -5.274, 42.583]], "species": ["Cd", "Cd", "Cd", "Cd", "Cd", "Cd", "Cd", "Cd", "Cd", "Cd", "Cd", "Cd", "Cd", "Cd", "Cd", "Cd", "Cd", "Cd", "Cd", "Cd", "Cd", "Cd", "Cd", "Cd", "Cd", "Cd", "Cd", "In", "Cd", "As", "As", "As", "As", "As", "Cd", "Cd", "In", "Al", "Al", "Al", "Al", "Al", "Al", "As", "As", "As", "As", "As", "As", "In", "In", "In", "In", "In", "In", "As", "As", "As", "As", "As", "As", "Al", "Al", "Al", "Al", "Al", "Al", "As", "As", "As", "As", "As", "As", "In", "In", "In", "In", "In", "In", "As", "As", "As", "As", "As", "As", "Al", "Al", "Al", "Al", "Al", "Al", "As", "As", "As", "As", "As", "As", "In", "In", "In", "In", "In", "In", "As", "As", "As", "As", "As", "As", "Al", "Al", "Al", "Al", "Al", "Al", "As", "As", "As", "As", "As", "As", "Cd", "Cd", "Cd", "Cd", "Cd", "Cd", "Cd", "Cd", "Cd", "Cd", "Cd", "Cd", "Cd", "Cd", "Cd", "Cd", "Cd", "Cd", "Cd", "Cd", "Cd", "Cd", "Cd", "Cd", "Cd", "Cd", "Cd", "Cd", "Cd", "Cd", "Cd", "Cd", "Cd", "Cd", "Cd", "Cd", "Cd", "Cd", "Cd", "Cd", "Cd", "Cd", "Cd", "Cd", "Cd", "Cd", "Cd", "Cd", "Cd", "Cd", "Cd", "Cd", "Cd", "Cd", "Cd", "Cd", "Cd", "Cd", "Cd", "Cd"], "cartesian_positions_angstrom": [[-6.902, -5.797, -15.743], [-9.584, -4.361, -15.048], [-6.556, -8.907, -15.271], [-9.628, -9.172, -14.864], [-3.19, -6.84, -15.201], [-7.083, -2.654, -16.007], [-4.558, -4.153, -15.077], [-8.208, -11.641, -14.289], [-10.874, -12.092, -15.255], [-5.411, -11.686, -15.244], [-2.795, -1.85, -14.804], [-4.034, -9.475, -13.865], [-5.665, -6.812, -13.345], [-8.439, -1.928, -13.489], [-8.614, -6.688, -13.422], [-6.902, -4.38, -12.041], [-1.357, -4.212, -11.839], [-5.432, -1.725, -13.415], [-7.356, -9.321, -12.224], [-10.21, -9.261, -11.788], [-6.058, -12.31, -12.29], [-11.428, -12.051, -11.956], [-4.848, -9.778, -11.01], [-4.162, -3.834, -11.601], [-6.122, -6.922, -10.417], [-11.389, -6.534, -12.306], [-6.233, -1.911, -10.372], [-2.117, -1.854, -10.253], [-8.608, -11.94, -10.971], [-4.142, -10.38, -8.492], [-4.188, -6.356, -8.632], [-8.053, -6.123, -8.703], [-4.209, -2.258, -8.662], [-8.277, -2.035, -8.716], [-9.663, -9.961, -8.998], [-6.914, -10.489, -8.592], [-1.916, -7.055, -9.767], [-8.289, -8.117, -7.289], [-8.276, -4.085, -7.325], [-4.168, -8.305, -7.159], [-4.135, -4.282, -7.265], [-4.157, -0.23, -7.322], [0.013, -0.057, -7.275], [-10.354, -8.302, -5.882], [-2.039, -4.166, -5.936], [-6.26, -8.316, -5.866], [-6.222, -4.157, -5.916], [-10.364, -12.455, -5.939], [-6.242, -12.473, -5.932], [-10.389, -10.389, -4.298], [-2.078, -6.233, -4.298], [-6.233, -10.389, -4.298], [-6.233, -6.233, -4.298], [-6.233, -2.078, -4.298], [-2.078, -2.078, -4.298], [-8.311, -10.389, -2.695], [-8.311, -6.233, -2.695], [-4.156, -10.389, -2.695], [-4.156, -6.233, -2.695], [-4.156, -2.078, -2.695], [-8.311, -2.078, -2.695], [-8.311, -8.311, -1.348], [-8.311, -4.156, -1.348], [-4.156, -8.311, -1.348], [-4.156, -4.156, -1.348], [-4.156, 0.0, -1.348], [0.0, 0.0, -1.348], [-10.389, -8.311, 0.0], [-2.078, -4.156, 0.0], [-6.233, -8.311, 0.0], [-6.233, -4.156, 0.0], [-10.389, -12.467, 0.0], [-6.233, -12.467, 0.0], [-10.389, -10.389, 1.603], [-2.078, -6.233, 1.603], [-6.233, -10.389, 1.603], [-6.233, -6.233, 1.603], [-6.233, -2.078, 1.603], [-2.078, -2.078, 1.603], [-8.311, -10.389, 3.206], [-8.311, -6.233, 3.206], [-4.156, -10.389, 3.206], [-4.156, -6.233, 3.206], [-4.156, -2.078, 3.206], [-8.311, -2.078, 3.206], [-8.311, -8.311, 4.554], [-8.311, -4.156, 4.554], [-4.156, -8.311, 4.554], [-4.156, -4.156, 4.554], [-4.156, 0.0, 4.554], [0.0, 0.0, 4.554], [-10.39, -8.317, 5.903], [-2.08, -4.159, 5.899], [-6.236, -8.314, 5.901], [-6.233, -4.158, 5.899], [-10.39, -12.468, 5.901], [-6.234, -12.472, 5.901], [-6.244, -10.394, 7.508], [-6.239, -6.236, 7.508], [-10.395, -6.236, 7.507], [-2.088, -2.084, 7.509], [-6.239, -2.081, 7.507], [-10.4, -10.395, 7.516], [-4.162, -6.242, 9.102], [-4.166, -2.086, 9.107], [-8.319, -10.402, 9.108], [-8.318, -6.234, 9.102], [-4.172, -10.397, 9.107], [-8.319, -2.093, 9.097], [-4.161, -4.168, 10.46], [-4.168, -0.013, 10.473], [-8.319, -8.316, 10.449], [-4.168, -8.317, 10.464], [-0.019, -0.019, 10.45], [-8.315, -4.161, 10.47], [-10.42, -12.504, 11.792], [-6.236, -4.182, 11.81], [-10.393, -8.319, 11.794], [-6.253, -8.32, 11.797], [-2.088, -4.167, 11.802], [-2.084, -0.038, 11.813], [-6.262, -2.115, 13.347], [-10.454, -10.407, 13.295], [-6.263, -10.407, 13.315], [-6.302, -6.258, 13.353], [-2.148, -6.248, 13.333], [-2.208, -2.108, 13.359], [-11.05, -12.454, 15.32], [-8.292, -2.714, 15.584], [-8.275, -11.064, 15.425], [-4.304, -1.578, 15.548], [-4.263, -9.851, 15.473], [-5.746, -4.322, 15.485], [-9.825, -8.476, 15.459], [-4.095, -6.855, 15.506], [-6.84, -8.301, 15.431], [-2.716, -4.104, 15.434], [-8.476, -5.759, 15.551], [-1.537, -0.123, 15.445], [-6.191, -9.234, 18.324], [-5.908, -0.679, 18.067], [-2.868, 0.05, 18.114], [-7.297, -4.126, 18.175], [-9.036, -10.187, 18.174], [-8.246, -7.154, 18.434], [-4.174, -3.13, 18.097], [-3.078, -8.408, 18.065], [-0.616, -1.818, 18.456], [-5.193, -6.18, 18.194], [-4.101, -11.309, 18.125], [-2.215, -5.399, 18.043], [-6.988, -4.716, 22.253], [-1.132, -4.479, 20.557], [-8.798, -7.023, 22.176], [-4.375, -4.61, 20.718], [-3.125, -7.106, 20.761], [-9.956, -9.485, 20.863], [-6.213, -7.174, 20.8], [-4.714, -9.761, 20.822], [-3.188, -12.217, 20.764], [-7.387, -9.592, 22.269], [-5.996, -12.196, 22.227], [-0.297, -2.21, 22.172], [-8.447, -11.919, 20.69], [-2.77, -1.944, 20.547], [-5.964, -2.274, 20.604], [-7.137, -3.054, 24.733], [-2.064, -3.365, 25.212], [-8.69, -5.616, 25.113], [-4.427, -3.135, 23.32], [-2.813, -5.54, 23.337], [-2.005, -8.154, 24.652], [-5.475, -5.612, 24.898], [-4.716, -8.045, 23.401], [-3.264, -10.621, 23.443], [-7.283, -8.053, 24.987], [-5.994, -10.602, 24.748], [-0.467, -0.693, 24.747], [-9.021, -10.763, 24.846], [-3.474, -0.873, 24.944], [-5.888, -0.624, 23.256]]}}], "notes_on_the_results": {"notes": ["in 2 of its 4 cells the two crystals have mixed, so the interface isn't abrupt: the barrier there is that of the mixed layer found, and not of the contact's own crystal and face, and the interface energy includes the heat of that reaction, as far as this thin cell and short search let it go", "the search could add or remove atoms at the chemical potentials given, as if from a reservoir, and the interface energy includes what that gained; had the two crystals been their only source, with pure elements left over or the alloy's proportions shifted, the same cells would give 0.63 J/m², or less if those elements reacted in turn", "in cells 1 and 4 the thin contact has sheared, changed its structure or lost its order, as most atoms in its middle have left its crystal's sites, and the interface energy includes what that gained", "along (001) this ordered alloy is a stack of pure planes, and the search tried only three of each face's four endings, so which parent compound's layer meets the contact, and a surplus of up to a plane, may come from that limit or from only a slight preference"]}, "run_times": ["structure search with the learned potential PET-MAD, 4 runs (105 to 181 atoms): 558 to 1,022 s each on 16 vCPUs (AMD EPYC, Intel Xeon).", "r²SCAN relaxation in our DFT code, 3 runs (105 to 155 atoms): 151 to 662 s each on 16 vCPUs (AMD EPYC, Intel Xeon).", "r²SCAN single point in our DFT code (105 atoms): 1,305 s on 16 vCPUs (Intel Xeon).", "r²SCAN single point in our DFT code, 3 runs (141 to 181 atoms): 246 to 521 s each on 60 vCPUs (AMD EPYC).", "r²SCAN relaxation in our DFT code (181 atoms): 621 s on 60 vCPUs (AMD EPYC)."]}